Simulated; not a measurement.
{"formula": "Rb3K2InCl6", "space_group": "C2/m", "property": "Bader charges", "method": {"name": "r²SCAN+rVV10, with Bader's analysis of the density", "program": "our DFT code", "known_error": "In our tests on over 100 crystals, our DFT code's and VASP's mean charges of an element differed by 0.01 e in the median, and by about 0.3 e at most, in perchlorates, where our DFT code's match a calculation with all the electrons."}, "notes": ["A Bader charge is not an oxidation state: in a salt it's usually smaller, and in an alloy it also counts how the atoms share the space.", "Our own script averages the atoms' charges, and gives any maximum of the density on a bond between two like atoms of a non-metal or metalloid to those atoms.", "The remaining notes are on the crystal's structure and ground state.", "The gap of a halide in r²SCAN+rVV10 is typically 25 to 35% too narrow, by our tests."], "values": {"mean_charges_e": {"Rb": 0.85, "K": 0.85, "In": 0.77, "Cl": -0.84}, "mean_basin_volumes_Å3": {"Rb": 28.4, "K": 21.7, "In": 31.9, "Cl": 38.5}}, "structure": {"cell": {"a": 19.704, "b": 4.529, "c": 9.066, "beta": 102.84}, "sites": [["Rb", "2a", 0, 0, 0], ["Rb", "4i", 0.3355, 0, 0.6645], ["K", "4i", 0.3323, 0, 0.1643], ["In", "2c", 0, 0, 0.5], ["Cl", "4i", 0.166, 0, 0.5947], ["Cl", "4i", 0.1692, 0, 0.078], ["Cl", "4i", 0.4952, 0, 0.2517]], "relaxed_in": "r²SCAN+rVV10", "starting_structure": "a calculated one from the Alexandria database"}, "ground_state": {"method": "r²SCAN+rVV10", "program": "our DFT code", "energy_above_hull_meV_per_atom": 39, "magnetic_order": "none"}, "run_times": {"this_property": ["Our DFT code, r²SCAN+rVV10 single point with Bader charges (12 atoms, 108 k-points): 20 s on 16 vCPUs (Intel Xeon)."]}}